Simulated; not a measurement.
{"series": "ZrO2 with 2n Sm on cation sites and n anion vacancies, in a cell of 32 formula units, stress-free", "what_changes": "the number n", "about": "These values are gathered from the members' own records, and the series may have further members that aren't given here. A pair of members is compared in the methods that have both. The methods disagree on it if two put it in opposite orders, each by more than any stated margin, and it's otherwise too close to tell if one is within that margin. Signs are counted likewise. A percentage is null where the mean size is within the margin. Agreement between methods doesn't show that they're right.", "quantities": [{"quantity": "the monoclinic (P2₁/c) phase's energy over the polar phase's, in meV per formula unit", "methods_and_checks": ["DFT, from structures that the learned potential PET-MAD proposed. Each semilocal functional has its own relaxations, and any other method is a single point on those of r²SCAN+rVV10. The nearest checks against measurements follow, for r²SCAN+rVV10. The tetragonal phase's energy over the monoclinic's at 0 K, against the heats of that change in hot HfO2 and ZrO2: 28% too high on 2 values (mark 30%); the change is 98% off. This missed our marks. Whether the dopants with which one lab found a high remanent polarisation (Y, La, Sr, Ba, Nd, Sm and Er) favour polar over monoclinic HfO2, at 6.25%, more than those with a low one (Al, Ga, In, Mg, Co and Ni): 42 of 42 pairs go the right way. This met our marks. The order within either group wasn't tested. Which way HfO2's phases move with more Y, Sr, Ba, Mg or Ce, against experiment: 5 of 6 go the right way. This met our marks. The wrong one is Mg's."], "members": [{"member": "n = 0 (Zr32O64)", "r²SCAN+rVV10": -34.2, "r²SCAN": -50.4, "PBEsol": -52.7, "LDA": -39.5, "HSE06": -62.7, "RPA@r²SCAN": -39.3}, {"member": "n = 1 (Zr30Sm2O63)", "r²SCAN+rVV10": -18.3, "r²SCAN": -36.1, "PBEsol": -38.4, "LDA": -23.4, "HSE06": -51.4}, {"member": "n = 2 (Zr28Sm4O62)", "note": "The polar phase isn't kept in LDA. Its own record lists a doubt. Of two searches for the stress-free polar phase, before any neutral vacancy was added, the less distorted cell was kept, which lay 19% of the way to another phase or variant. The other, at 44%, was 23 meV per formula unit lower in r²SCAN+rVV10.", "r²SCAN": -34.1, "PBEsol": -35.0, "HSE06": -44.8}, {"member": "n = 3 (Zr26Sm6O61)", "note": "The polar phase isn't kept in LDA. Its own record lists a doubt. The cell that is listed as the polar phase is strongly distorted, and lies 42% of the way to the tetragonal phase.", "r²SCAN": -1.8, "PBEsol": -4.7, "HSE06": -14.6}]}, {"quantity": "the tetragonal (P4₂/nmc) phase's energy over the polar phase's, in meV per formula unit", "methods_and_checks": ["DFT, from structures that the learned potential PET-MAD proposed. Each semilocal functional has its own relaxations, and any other method is a single point on those of r²SCAN+rVV10. The nearest checks against measurements follow, for r²SCAN+rVV10. The tetragonal phase's energy over the monoclinic's at 0 K, against the heats of that change in hot HfO2 and ZrO2: 28% too high on 2 values (mark 30%); the change is 98% off. This missed our marks. Whether the dopants with which one lab found a high remanent polarisation (Y, La, Sr, Ba, Nd, Sm and Er) favour polar over monoclinic HfO2, at 6.25%, more than those with a low one (Al, Ga, In, Mg, Co and Ni): 42 of 42 pairs go the right way. This met our marks. The order within either group wasn't tested. Which way HfO2's phases move with more Y, Sr, Ba, Mg or Ce, against experiment: 5 of 6 go the right way. This met our marks. The wrong one is Mg's."], "members": [{"member": "n = 0 (Zr32O64)", "r²SCAN+rVV10": 26.8, "r²SCAN": 30.4, "PBEsol": 26.0, "LDA": 10.1, "HSE06": 31.7, "RPA@r²SCAN": 24.3}, {"member": "n = 1 (Zr30Sm2O63)", "r²SCAN+rVV10": -2.0, "r²SCAN": 4.2, "PBEsol": -2.5, "LDA": -22.6, "HSE06": 4.5}, {"member": "n = 2 (Zr28Sm4O62)", "note": "The polar phase isn't kept in LDA. Its own record lists a doubt. Of two searches for the stress-free polar phase, before any neutral vacancy was added, the less distorted cell was kept, which lay 19% of the way to another phase or variant. The other, at 44%, was 23 meV per formula unit lower in r²SCAN+rVV10.", "r²SCAN": -46.8, "PBEsol": -51.2, "HSE06": -44.9}, {"member": "n = 3 (Zr26Sm6O61)", "note": "The polar phase isn't kept in LDA. In r²SCAN+rVV10 the tetragonal cell is nearer to the cubic phase than to the tetragonal one. Its own record lists a doubt. The cell that is listed as the polar phase is strongly distorted, and lies 42% of the way to the tetragonal phase. The cell that is listed as tetragonal is so only on average. It has distorted with the cell's own period, and only 68% of the Hf and Zr that could have eight bonds keep them. An undistorted tetragonal phase would lie higher.", "r²SCAN": -49.9, "PBEsol": -56.1, "HSE06": -48.1}]}, {"quantity": "the polar phase's gap, in eV", "methods_and_checks": ["DFT, from structures that the learned potential PET-MAD proposed. Each semilocal functional has its own relaxations, and any other method is a single point on those of r²SCAN+rVV10. The gap counts a defect's level. The nearest checks against measurements follow. The HSE06 gap, against a film of Hf0.5Zr0.5O2: 6% too high on 1 value (mark 10%). This met our marks."], "members": [{"member": "n = 0 (Zr32O64)", "r²SCAN+rVV10": 4.4, "r²SCAN": 4.4, "PBEsol": 3.87, "LDA": 3.9, "HSE06": 5.52, "G₀W₀@r²SCAN": 5.76}, {"member": "n = 1 (Zr30Sm2O63)", "r²SCAN+rVV10": 3.72, "r²SCAN": 3.78, "PBEsol": 3.32, "LDA": 3.29, "HSE06": 4.8}, {"member": "n = 2 (Zr28Sm4O62)", "note": "The polar phase isn't kept in LDA. Its own record lists a doubt. Of two searches for the stress-free polar phase, before any neutral vacancy was added, the less distorted cell was kept, which lay 19% of the way to another phase or variant. The other, at 44%, was 23 meV per formula unit lower in r²SCAN+rVV10.", "r²SCAN+rVV10": 3.95, "r²SCAN": 4.01, "PBEsol": 3.53, "HSE06": 5.05}, {"member": "n = 3 (Zr26Sm6O61)", "note": "The polar phase isn't kept in LDA. Its own record lists a doubt. The cell that is listed as the polar phase is strongly distorted, and lies 42% of the way to the tetragonal phase.", "r²SCAN+rVV10": 4.01, "r²SCAN": 4.04, "PBEsol": 3.55, "HSE06": 5.08}], "agreement": {"margin": 0.03, "all methods": {"on_each_member's_sign": {"agree": 4, "disagree": 0}, "on_each_pair's_order": {"agree": 5, "disagree": 0, "too_close_to_tell": 1}}, "r²SCAN against r²SCAN+rVV10": {"on_each_member's_sign": {"agree": 4, "disagree": 0}, "on_each_pair's_order": {"agree": 5, "disagree": 0, "too_close_to_tell": 1}, "mean_difference": 0.0375, "mean_absolute_difference_as_percent_of_the_mean_size": 0.9, "mean_absolute_difference_in_changes_between_members_as_percent_of_their_mean_size": 10.0}, "PBEsol against r²SCAN+rVV10": {"on_each_member's_sign": {"agree": 4, "disagree": 0}, "on_each_pair's_order": {"agree": 5, "disagree": 0, "too_close_to_tell": 1}, "mean_difference": -0.453, "mean_absolute_difference_as_percent_of_the_mean_size": 11.3, "mean_absolute_difference_in_changes_between_members_as_percent_of_their_mean_size": 20.5}, "HSE06 against r²SCAN+rVV10": {"on_each_member's_sign": {"agree": 4, "disagree": 0}, "on_each_pair's_order": {"agree": 5, "disagree": 0, "too_close_to_tell": 1}, "mean_difference": 1.09, "mean_absolute_difference_as_percent_of_the_mean_size": 27.2, "mean_absolute_difference_in_changes_between_members_as_percent_of_their_mean_size": 8.1}, "LDA against r²SCAN+rVV10": {"on_each_member's_sign": {"agree": 2, "disagree": 0}, "on_each_pair's_order": {"agree": 1, "disagree": 0}, "mean_difference": -0.465, "mean_absolute_difference_as_percent_of_the_mean_size": 11.5, "mean_absolute_difference_in_changes_between_members_as_percent_of_their_mean_size": 10.3}}}, {"quantity": "the barrier to uniform reversal by the tetragonal structure, in meV per formula unit", "methods_and_checks": ["DFT, from structures that the learned potential PET-MAD proposed. Each semilocal functional has its own relaxations, and any other method is a single point on those of r²SCAN+rVV10. A barrier is its top over the starting state, so it leaves out the larger climb from any lower structure on the way. Barriers have no measured values. The nearest checks against measurements follow, for r²SCAN+rVV10. The steepest slope of a uniform reversal's energy against its polarisation, on the route where it's least, against the coercive fields along c of (111) HfO2 films with Ce, Y or Zr: 7.7 times as large on 5 values (mark 50%). This missed our marks. Films switch by nuclei and moving walls."], "members": [{"member": "n = 0 (Zr32O64)", "r²SCAN+rVV10": 42.2, "r²SCAN": 40.8, "PBEsol": 41.5, "LDA": 39.0, "HSE06": 41.1, "RPA@r²SCAN": 45.6}, {"member": "n = 1 (Zr30Sm2O63)", "r²SCAN+rVV10": 36.0, "r²SCAN": 35.6, "PBEsol": 34.1, "LDA": 30.2, "HSE06": 34.9}, {"member": "n = 2 (Zr28Sm4O62)", "note": "No value, as the reversed state relaxed to a structure nearer to the tetragonal phase."}, {"member": "n = 3 (Zr26Sm6O61)", "note": "No value, as the reversed state relaxed to a structure nearer to the tetragonal phase."}], "agreement": {"margin": 2.0, "all methods": {"on_each_member's_sign": {"agree": 2, "disagree": 0}, "on_each_pair's_order": {"agree": 1, "disagree": 0}}, "r²SCAN against r²SCAN+rVV10": {"on_each_member's_sign": {"agree": 2, "disagree": 0}, "on_each_pair's_order": {"agree": 1, "disagree": 0}, "mean_difference": -0.9, "mean_absolute_difference_as_percent_of_the_mean_size": 2.3, "mean_absolute_difference_in_changes_between_members_as_percent_of_their_mean_size": 16.1}, "PBEsol against r²SCAN+rVV10": {"on_each_member's_sign": {"agree": 2, "disagree": 0}, "on_each_pair's_order": {"agree": 1, "disagree": 0}, "mean_difference": -1.3, "mean_absolute_difference_as_percent_of_the_mean_size": 3.3, "mean_absolute_difference_in_changes_between_members_as_percent_of_their_mean_size": 19.4}, "LDA against r²SCAN+rVV10": {"on_each_member's_sign": {"agree": 2, "disagree": 0}, "on_each_pair's_order": {"agree": 1, "disagree": 0}, "mean_difference": -4.5, "mean_absolute_difference_as_percent_of_the_mean_size": 11.5, "mean_absolute_difference_in_changes_between_members_as_percent_of_their_mean_size": 41.9}, "HSE06 against r²SCAN+rVV10": {"on_each_member's_sign": {"agree": 2, "disagree": 0}, "on_each_pair's_order": {"agree": 1, "disagree": 0}, "mean_difference": -1.1, "mean_absolute_difference_as_percent_of_the_mean_size": 2.8, "mean_absolute_difference_in_changes_between_members_as_percent_of_their_mean_size": 0.0}}}, {"quantity": "the barrier to uniform reversal across the cation planes, in meV per formula unit", "methods_and_checks": ["DFT, from structures that the learned potential PET-MAD proposed. Each semilocal functional has its own relaxations, and any other method is a single point on those of r²SCAN+rVV10. A barrier is its top over the starting state, so it leaves out the larger climb from any lower structure on the way. Barriers have no measured values. The nearest checks against measurements follow, for r²SCAN+rVV10. The steepest slope of a uniform reversal's energy against its polarisation, on the route where it's least, against the coercive fields along c of (111) HfO2 films with Ce, Y or Zr: 7.7 times as large on 5 values (mark 50%). This missed our marks. Films switch by nuclei and moving walls."], "members": [{"member": "n = 0 (Zr32O64)", "r²SCAN+rVV10": 129.1, "r²SCAN": 142.4, "PBEsol": 134.8, "LDA": 130.7, "HSE06": 163.8, "RPA@r²SCAN": 144.0}, {"member": "n = 1 (Zr30Sm2O63)", "r²SCAN+rVV10": 127.2, "r²SCAN": 138.4, "PBEsol": 130.3, "LDA": 128.4, "HSE06": 157.4}, {"member": "n = 2 (Zr28Sm4O62)", "note": "No value, as the reversed state relaxed to a structure nearer to the tetragonal phase."}, {"member": "n = 3 (Zr26Sm6O61)", "note": "No value, as the reversed state relaxed to a structure nearer to the tetragonal phase."}], "agreement": {"margin": 2.0, "all methods": {"on_each_member's_sign": {"agree": 2, "disagree": 0}, "on_each_pair's_order": {"agree": 0, "disagree": 0, "too_close_to_tell": 1}}, "r²SCAN against r²SCAN+rVV10": {"on_each_member's_sign": {"agree": 2, "disagree": 0}, "on_each_pair's_order": {"agree": 0, "disagree": 0, "too_close_to_tell": 1}, "mean_difference": 12.3, "mean_absolute_difference_as_percent_of_the_mean_size": 9.6, "mean_absolute_difference_in_changes_between_members_as_percent_of_their_mean_size": null}, "PBEsol against r²SCAN+rVV10": {"on_each_member's_sign": {"agree": 2, "disagree": 0}, "on_each_pair's_order": {"agree": 0, "disagree": 0, "too_close_to_tell": 1}, "mean_difference": 4.4, "mean_absolute_difference_as_percent_of_the_mean_size": 3.4, "mean_absolute_difference_in_changes_between_members_as_percent_of_their_mean_size": null}, "LDA against r²SCAN+rVV10": {"on_each_member's_sign": {"agree": 2, "disagree": 0}, "on_each_pair's_order": {"agree": 0, "disagree": 0, "too_close_to_tell": 1}, "mean_difference": 1.4, "mean_absolute_difference_as_percent_of_the_mean_size": 1.1, "mean_absolute_difference_in_changes_between_members_as_percent_of_their_mean_size": null}, "HSE06 against r²SCAN+rVV10": {"on_each_member's_sign": {"agree": 2, "disagree": 0}, "on_each_pair's_order": {"agree": 0, "disagree": 0, "too_close_to_tell": 1}, "mean_difference": 32.5, "mean_absolute_difference_as_percent_of_the_mean_size": 25.3, "mean_absolute_difference_in_changes_between_members_as_percent_of_their_mean_size": null}}}, {"quantity": "the barrier on the lowest free path found, in meV per formula unit", "methods_and_checks": ["DFT, from structures that the learned potential PET-MAD proposed. Each semilocal functional has its own relaxations, and any other method is a single point on those of r²SCAN+rVV10. A barrier is its top over the starting state, so it leaves out the larger climb from any lower structure on the way. On a free path the rows of atoms needn't reverse in step, so its barrier depends on the cell's size. The main method is r²SCAN+rVV10. The other methods have only the saddle that is highest in the main one. Barriers have no measured values. The nearest checks against measurements follow, for r²SCAN+rVV10. The steepest slope of a uniform reversal's energy against its polarisation, on the route where it's least, against the coercive fields along c of (111) HfO2 films with Ce, Y or Zr: 7.7 times as large on 5 values (mark 50%). This missed our marks. Films switch by nuclei and moving walls."], "members": [{"member": "n = 0 (Zr32O64)", "note": "Its rows are in step at its top.", "r²SCAN+rVV10": 42.2, "r²SCAN": 40.8, "PBEsol": 41.6, "LDA": 38.3, "HSE06": 40.9}, {"member": "n = 1 (Zr30Sm2O63)", "r²SCAN+rVV10": 28.4, "r²SCAN": 27.7, "PBEsol": 27.5, "LDA": 24.4, "HSE06": 26.8}, {"member": "n = 2 (Zr28Sm4O62)", "note": "No value, for a reason that its own record gives."}, {"member": "n = 3 (Zr26Sm6O61)", "note": "No value, for a reason that its own record gives."}], "agreement": {"margin": 2.0, "all methods": {"on_each_member's_sign": {"agree": 2, "disagree": 0}, "on_each_pair's_order": {"agree": 1, "disagree": 0}}, "r²SCAN against r²SCAN+rVV10": {"on_each_member's_sign": {"agree": 2, "disagree": 0}, "on_each_pair's_order": {"agree": 1, "disagree": 0}, "mean_difference": -1.05, "mean_absolute_difference_as_percent_of_the_mean_size": 3.0, "mean_absolute_difference_in_changes_between_members_as_percent_of_their_mean_size": 5.1}, "PBEsol against r²SCAN+rVV10": {"on_each_member's_sign": {"agree": 2, "disagree": 0}, "on_each_pair's_order": {"agree": 1, "disagree": 0}, "mean_difference": -0.75, "mean_absolute_difference_as_percent_of_the_mean_size": 2.1, "mean_absolute_difference_in_changes_between_members_as_percent_of_their_mean_size": 2.2}, "LDA against r²SCAN+rVV10": {"on_each_member's_sign": {"agree": 2, "disagree": 0}, "on_each_pair's_order": {"agree": 1, "disagree": 0}, "mean_difference": -3.95, "mean_absolute_difference_as_percent_of_the_mean_size": 11.2, "mean_absolute_difference_in_changes_between_members_as_percent_of_their_mean_size": 0.7}, "HSE06 against r²SCAN+rVV10": {"on_each_member's_sign": {"agree": 2, "disagree": 0}, "on_each_pair's_order": {"agree": 1, "disagree": 0}, "mean_difference": -1.45, "mean_absolute_difference_as_percent_of_the_mean_size": 4.1, "mean_absolute_difference_in_changes_between_members_as_percent_of_their_mean_size": 2.2}}}, {"quantity": "the polarisation that reverses by the tetragonal structure, in μC/cm²", "methods_and_checks": ["DFT, from structures that the learned potential PET-MAD proposed. Each semilocal functional has its own relaxations, and any other method is a single point on those of r²SCAN+rVV10. The nearest checks against measurements follow, for r²SCAN+rVV10. The polarisation by the tetragonal route, against spontaneous ones inferred from Y-doped HfO2 films: 12% off on 3 values (mark 20%). This met our marks. That polarisation, against √3 times the remanent one of (111) HfO2 films with Ce, Y or Zr: 2.1 times as large on 5 values (mark 20%); the changes are 46% off; 2 of 2 go the right way. This missed our marks. A remanent value counts only the part of a film that is polar and switches."], "members": [{"member": "n = 0 (Zr32O64)", "r²SCAN+rVV10": 53.7, "r²SCAN": 51.7, "PBEsol": 54.5, "LDA": 56.4}, {"member": "n = 1 (Zr30Sm2O63)", "r²SCAN+rVV10": 47.3, "r²SCAN": 45.4, "PBEsol": 48.1, "LDA": 49.3}, {"member": "n = 2 (Zr28Sm4O62)", "note": "No value, as the reversed state relaxed to a structure nearer to the tetragonal phase."}, {"member": "n = 3 (Zr26Sm6O61)", "note": "No value, as the reversed state relaxed to a structure nearer to the tetragonal phase."}], "agreement": {"margin": 0.3, "all methods": {"on_each_member's_sign": {"agree": 2, "disagree": 0}, "on_each_pair's_order": {"agree": 1, "disagree": 0}}, "r²SCAN against r²SCAN+rVV10": {"on_each_member's_sign": {"agree": 2, "disagree": 0}, "on_each_pair's_order": {"agree": 1, "disagree": 0}, "mean_difference": -1.95, "mean_absolute_difference_as_percent_of_the_mean_size": 3.9, "mean_absolute_difference_in_changes_between_members_as_percent_of_their_mean_size": 1.6}, "PBEsol against r²SCAN+rVV10": {"on_each_member's_sign": {"agree": 2, "disagree": 0}, "on_each_pair's_order": {"agree": 1, "disagree": 0}, "mean_difference": 0.8, "mean_absolute_difference_as_percent_of_the_mean_size": 1.6, "mean_absolute_difference_in_changes_between_members_as_percent_of_their_mean_size": 0.0}, "LDA against r²SCAN+rVV10": {"on_each_member's_sign": {"agree": 2, "disagree": 0}, "on_each_pair's_order": {"agree": 1, "disagree": 0}, "mean_difference": 2.35, "mean_absolute_difference_as_percent_of_the_mean_size": 4.7, "mean_absolute_difference_in_changes_between_members_as_percent_of_their_mean_size": 10.9}}}, {"quantity": "the polarisation that reverses across the cation planes, in μC/cm²", "methods_and_checks": ["DFT, from structures that the learned potential PET-MAD proposed. Each semilocal functional has its own relaxations, and any other method is a single point on those of r²SCAN+rVV10. The nearest checks against measurements follow, for r²SCAN+rVV10. The polarisation by the tetragonal route, against spontaneous ones inferred from Y-doped HfO2 films: 12% off on 3 values (mark 20%). This met our marks. That polarisation, against √3 times the remanent one of (111) HfO2 films with Ce, Y or Zr: 2.1 times as large on 5 values (mark 20%); the changes are 46% off; 2 of 2 go the right way. This missed our marks. A remanent value counts only the part of a film that is polar and switches."], "members": [{"member": "n = 0 (Zr32O64)", "r²SCAN+rVV10": 66.5, "r²SCAN": 67.8, "PBEsol": 66.2, "LDA": 66.1}, {"member": "n = 1 (Zr30Sm2O63)", "r²SCAN+rVV10": 66.1, "r²SCAN": 67.6, "PBEsol": 66.2, "LDA": 66.3}, {"member": "n = 2 (Zr28Sm4O62)", "note": "No value, as the reversed state relaxed to a structure nearer to the tetragonal phase."}, {"member": "n = 3 (Zr26Sm6O61)", "note": "No value, as the reversed state relaxed to a structure nearer to the tetragonal phase."}], "agreement": {"margin": 0.3, "all methods": {"on_each_member's_sign": {"agree": 2, "disagree": 0}, "on_each_pair's_order": {"agree": 0, "disagree": 0, "too_close_to_tell": 1}}, "r²SCAN against r²SCAN+rVV10": {"on_each_member's_sign": {"agree": 2, "disagree": 0}, "on_each_pair's_order": {"agree": 0, "disagree": 0, "too_close_to_tell": 1}, "mean_difference": 1.4, "mean_absolute_difference_as_percent_of_the_mean_size": 2.1, "mean_absolute_difference_in_changes_between_members_as_percent_of_their_mean_size": 50.0}, "PBEsol against r²SCAN+rVV10": {"on_each_member's_sign": {"agree": 2, "disagree": 0}, "on_each_pair's_order": {"agree": 0, "disagree": 0, "too_close_to_tell": 1}, "mean_difference": -0.1, "mean_absolute_difference_as_percent_of_the_mean_size": 0.3, "mean_absolute_difference_in_changes_between_members_as_percent_of_their_mean_size": 100.0}, "LDA against r²SCAN+rVV10": {"on_each_member's_sign": {"agree": 2, "disagree": 0}, "on_each_pair's_order": {"agree": 0, "disagree": 0, "too_close_to_tell": 1}, "mean_difference": -0.1, "mean_absolute_difference_as_percent_of_the_mean_size": 0.5, "mean_absolute_difference_in_changes_between_members_as_percent_of_their_mean_size": 150.0}}}]}